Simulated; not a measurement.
{"formula": "Na3La2YS6", "space_group": "C2/m", "property": "orbital make-up of the electronic states", "method": {"name": "r²SCAN, with Löwdin's projections of the states", "program": "our DFT code", "known_error": "In our tests on 61 crystals, our DFT code and VASP agreed within 0.05 eV on a centre and 1 point on a share nine times in ten, but another choice of orbitals often changes a share by 10 to 60% of itself, and typically moves a centre by 0.1 eV, or by 0.3 for an early metal's d and 0.7 for a metal's p."}, "notes": ["Our DFT code projects the states on free atoms' orbitals, made orthogonal by Löwdin's method, and our own script averages over energy, so counts and shares are approximate.", "A shell's centre is the mean energy of the middle 80% of its filled states, over all its element's atoms, and its marks are the means around their 10% and 90% points. Its count includes its share of the bonds, so a formally empty shell has one too.", "The shares of the highest filled and the lowest empty state are means over any states that are degenerate with them. Those within 0.3 eV can differ, since a flatter band nearby can outweigh that state.", "The rest of the states lies in shells that aren't named, such as most elements' outer s, or in no orbital, as between the atoms. Most metals' empty p shells aren't projected on, so their neighbours' counts and shares take in part of that weight.", "The d shells of La and Y are wide enough to take in part of the neighbours' states, so their weight in the filled states can be too high.", "The f shell of La is empty in the free atom, so its count is mixed in from other states, and its weight in the filled states depends much on the projection.", "r²SCAN puts the empty f levels of La too low, so their share of the lowest empty states can be too high.", "The remaining notes are on the crystal's structure and ground state.", "The gap in r²SCAN is typically 20 to 30% too narrow, by our tests."], "structure": {"cell": {"a": 7.175, "b": 12.431, "c": 7.041, "beta": 109.87}, "sites": [["Na", "2a", 0, 0, 0], ["Na", "4g", 0, 0.335, 0], ["La", "4h", 0, 0.1667, 0.5], ["Y", "2d", 0, 0.5, 0.5], ["S", "4i", 0.2565, 0, 0.732], ["S", "8j", 0.2386, 0.3395, 0.7345]], "relaxed_in": "r²SCAN", "starting_structure": "a calculated one from the Alexandria database"}, "values": {"filled_shells": {"La 5d": {"electrons_per_atom": 1.8, "centre_eV": null, "lower_mark_eV": null, "upper_mark_eV": -0.8}, "La 4f": {"electrons_per_atom": 0.2, "centre_eV": -0.72, "lower_mark_eV": -3.8, "upper_mark_eV": -0.2}, "Y 4d": {"electrons_per_atom": 1.7, "centre_eV": null, "lower_mark_eV": null, "upper_mark_eV": -0.9}, "S 3p": {"electrons_per_atom": 4.9, "centre_eV": -1.18, "lower_mark_eV": -2.2, "upper_mark_eV": -0.3}}, "shares_within_0.3_eV_of_the_valence_band_top_percent": {"S 3p": 92, "La 4f": 4, "La 5d": 1, "the rest": 2}, "shares_within_0.3_eV_of_the_conduction_band_bottom_percent": {"La 5d": 55, "Y 4d": 23, "S 3p": 9, "La 4f": 3, "the rest": 10}, "shares_of_the_highest_filled_state_percent": {"S 3p": 94, "La 4f": 5, "the rest": 2}, "shares_of_the_lowest_empty_state_percent": {"La 5d": 56, "Y 4d": 25, "S 3p": 8, "the rest": 11}}, "ground_state": {"method": "r²SCAN", "program": "our DFT code", "energy_above_hull_meV_per_atom": 7, "magnetic_order": "none"}, "notes_on_the_results": {"notes": ["Part of La 5d lies far down, among the s bands, which pull its lower mark down to −10.9 eV, and can pull its centre too, which comes out at −2.63 eV, so neither is given as a value.", "Part of Y 4d lies far down, among the s bands, which pull its lower mark down to −10.8 eV, and can pull its centre too, which comes out at −2.53 eV, so neither is given as a value.", "Energies are from the valence-band top, and states are counted down to −12 eV, or −17 for La 5d, Y 4d and S 3p. A shell may have gaps between its marks, so its centre is a mean and needn't be a level. Weight in a distant band can pull a mark far out, and the centre too."]}, "run_times": {"this_property": ["Our DFT code, r²SCAN single point with density of states (12 atoms, 100 k-points, 900-point k-mesh for the density of states): 23 s on 16 vCPUs (AMD EPYC)."]}}